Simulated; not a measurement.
{"formula": "BiSbSe3", "space_group": "Pnma", "property": "orbital make-up of the electronic states", "method": {"name": "r²SCAN+rVV10, with Löwdin's projections of the states", "program": "our DFT code", "known_error": "In our tests on 61 crystals, our DFT code and VASP agreed within 0.05 eV on a centre and 1 point on a share nine times in ten, but another choice of orbitals often changes a share by 10 to 60% of itself, and typically moves a centre by 0.1 eV, or by 0.3 for an early metal's d and 0.7 for a metal's p."}, "notes": ["Our DFT code projects the states on free atoms' orbitals, made orthogonal by Löwdin's method, and our own script averages over energy, so counts and shares are approximate.", "A shell's centre is the mean energy of the middle 80% of its filled states, over all its element's atoms, and its marks are the means around their 10% and 90% points. Its count includes its share of the bonds, so a formally empty shell has one too.", "Energies are from the valence-band top, and states are counted down to −17 eV. A shell may have gaps between its marks, so its centre is a mean and needn't be a level. Weight in a distant band can pull a mark far out, and the centre too.", "The shares of the highest filled and the lowest empty state are means over any states that are degenerate with them. Those within 0.3 eV can differ, since a flatter band nearby can outweigh that state.", "The rest of the states lies in shells that aren't named, such as most elements' outer s, or in no orbital, as between the atoms.", "These states are calculated without spin–orbit coupling, which would split Bi 6p, Sb 5p and Se 4p, and could mix or swap the make-up of the band edges.", "The remaining notes are on the crystal's structure and ground state.", "The ground state's band edges weren't searched for again with spin–orbit coupling, so its gap with that may be too wide. The ground state's two gaps alone don't show whether spin–orbit coupling has inverted the bands.", "Without spin–orbit coupling, the gap in r²SCAN+rVV10 of a compound of Pb, Bi or Po can be far wider than the real one, as it is in PbTe and Bi₂Te₃.", "With spin–orbit coupling a gap in r²SCAN+rVV10 is usually too narrow, unless the bands are inverted, so it needn't be nearer the real one than the gap without."], "values": {"filled_shells": {"Bi 6s": {"electrons_per_atom": 2.0, "centre_eV": -10.2, "lower_mark_eV": -13.6, "upper_mark_eV": -3.5}, "Bi 6p": {"electrons_per_atom": 2.3, "centre_eV": null, "lower_mark_eV": null, "upper_mark_eV": -1.7}, "Sb 5s": {"electrons_per_atom": 1.9, "centre_eV": -8.24, "lower_mark_eV": -12.6, "upper_mark_eV": -1.2}, "Sb 5p": {"electrons_per_atom": 2.5, "centre_eV": null, "lower_mark_eV": null, "upper_mark_eV": -1.6}, "Se 4p": {"electrons_per_atom": 4.5, "centre_eV": -2.31, "lower_mark_eV": -5.3, "upper_mark_eV": -0.5}}, "shares_within_0.3_eV_of_the_valence_band_top_percent": {"Se 4p": 79, "Sb 5s": 8, "Bi 6s": 5, "Sb 5p": 4, "Bi 6p": 2, "the rest": 2}, "shares_within_0.3_eV_of_the_conduction_band_bottom_percent": {"Bi 6p": 35, "Sb 5p": 30, "Se 4p": 17, "Sb 5s": 2, "Bi 6s": 1, "the rest": 16}, "shares_of_the_highest_filled_state_percent": {"Se 4p": 78, "Sb 5s": 8, "Bi 6s": 7, "Sb 5p": 3, "Bi 6p": 1, "the rest": 3}, "shares_of_the_lowest_empty_state_percent": {"Bi 6p": 52, "Sb 5p": 21, "Se 4p": 7, "Bi 6s": 1, "the rest": 20}}, "structure": {"cell": {"a": 10.868, "b": 4.076, "c": 13.413}, "sites": [["Bi", "4c", 0.163, 0.25, 0.0378], ["Sb", "4c", 0.0363, 0.25, 0.6367], ["Se", "4c", 0.1457, 0.25, 0.4605], ["Se", "4c", 0.3183, 0.25, 0.2102], ["Se", "4c", 0.4741, 0.25, 0.6293]], "relaxed_in": "r²SCAN+rVV10", "starting_structure": "a calculated one from the Alexandria database"}, "ground_state": {"method": "r²SCAN+rVV10", "program": "our DFT code", "energy_above_hull_meV_per_atom": 13, "magnetic_order": "none"}, "notes_on_the_results": {"notes": ["Part of Bi 6p lies far down, among the s bands, which pull its lower mark down to −11.0 eV, and can pull its centre too, which comes out at −3.83 eV, so neither is given as a value.", "Part of Sb 5p lies far down, among the s bands, which pull its lower mark down to −10.6 eV, and can pull its centre too, which comes out at −3.83 eV, so neither is given as a value.", "The remaining notes are on the crystal's structure and ground state.", "Another structure of this formula, one from the Materials Project in space group Pnma too but with its atoms arranged differently, lies 8 meV per atom below the crystal."]}, "run_times": {"this_property": ["Our DFT code, r²SCAN+rVV10 single point with density of states (20 atoms, 54 k-points, 350-point k-mesh for the density of states): 56 s on 16 vCPUs (AMD EPYC)."]}}